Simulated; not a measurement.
{"material": "amorphous Hf₀.₅La₀.₅O₁.₂₇N₀.₃₂ on In₂AsP", "family": "amorphous insulators on silicon, germanium and other cubic channels", "design": {"channel": "In2AsP", "host": "La", "guest": "Hf", "share": 0.5, "nitrogen": 0.2}, "what": "band alignment of amorphous Hf₀.₅La₀.₅O₁.₂₇N₀.₃₂ and In₂AsP(001), as the mean of 10 stacks", "method": "A stack is periodic, with two abrupt interfaces on In₂AsP(001), and has no native oxide, interlayer, hydrogen or fixed charge. Both of the channel's faces end in In. The insulator has just enough extra anions to take the electrons of the faces' cut bonds. The channel is an unstrained, ordered cell of eight atoms, and not a random alloy. The insulator was melted and quenched between the faces by the learned potential PET-MAD, with every mass set to 25 u, under restraints that keep the channel whole, its back bonds free of anions, the anions apart and the film unpolarised. Then r²SCAN relaxed it for up to about eight steps at one k-point, with the channel's inner planes held, and lined up the two sides by the potentials at their atoms. The insulator's edges are medians over 6 cells of the glass alone, which PET-MAD quenched and r²SCAN relaxed. They are from PBE0 with 1/ε∞ of exact exchange, in one snapshot of PET-MAD's zero-point and 300 K vibrations. The channel's edges are HSE06's at r²SCAN's lattice, with the valence edge raised as spin–orbit coupling raises r²SCAN's. The code is our DFT code, but for the channel's lattice and spin–orbit shift and the glass's ε∞, which are VASP's. The optical permittivity is from r²SCAN in VASP.", "check_against_measurements": {"summary": "This method failed its check, against internal photoemission from one group on 12 channels and photoemission from seven groups on silicon. Between channels, a change in the insulator's conduction edge over the channel's valence edge was 0.68 eV off (root mean square), where 0.5 was allowed and predicting no change gives 0.70. A change of insulator was 0.69 eV off for electrons, against 0.64, and 0.87 for holes, against 0.92. Without silica, both were about twice as far off as predicting no change. Against internal photoemission, the conduction edges of insulators other than silica lay 0.5 eV too low on silicon, on average, and 0.5 eV too high on germanium. Barriers for holes were 0.7 eV too high on average, and Al₂O₃'s and HfO₂'s on silicon 0.9 to 2.3 eV too high. Nine of the alloy channels weren't compared, SiGe among them. The channel's gap, which the barrier for electrons subtracts, is unchecked, as are the density, the permittivity and the bonds.", "properties": {}}, "caveats": ["The potential feels no long-range field, and it sets where the ions near the interface end up, and so the interface's dipole. Melting eight pairs again in r²SCAN moved their mean barriers by up to 0.7 eV, and the standard errors leave that out.", "A stack has a gap if r²SCAN gives it over 0.3 eV at its one k-point. The others are averaged in, and the mean is unsound if they are the majority.", "By our own rule, a cell is partly crystallised if its cations' strongest Bragg peak is over half a perfect crystal's. Glassy ones have 0.15 to 0.4 of it, and some lie between.", "The hybrid's gaps of these glasses can miss those of real films by about 2 eV either way. Silica's is 9.9 eV against a measured 8.9 (Afanas'ev and Stesmans, 2000)."], "percent_of_stacks_with_a_gap": 100.0, "channel_gap_ev": 0.743, "values": {"electron_barrier_ev": 2.734, "hole_barrier_ev": 0.947, "insulator_gap_ev": 4.425, "density_g_cm3": 7.418, "optical_permittivity": 4.586}, "standard_errors_of_sampling": {"electron_barrier_ev": 0.116, "hole_barrier_ev": 0.14, "insulator_gap_ev": 0.121, "density_g_cm3": 0.076, "optical_permittivity": 0.064}, "standard_deviation_between_stacks_ev": 0.342, "with_the_glass_edges_from": {"r2scan": {"electron_barrier_ev": 2.257, "hole_barrier_ev": 0.272}, "hse06": {"electron_barrier_ev": 2.573, "hole_barrier_ev": 0.766}, "dielectric_dependent_pbe0_at_rest": {"electron_barrier_ev": 2.831, "hole_barrier_ev": 0.994}}, "partly_crystallised_but_counted_with_the_rest": {"stacks": "0 of 10", "cells_of_the_glass": "0 of 6"}, "definitions": "The barrier for holes is the channel's valence edge less the insulator's, and that for electrons is the insulator's conduction edge less the channel's. By our own rule, the glass's valence edge passes over one filled level for every 20 anions, which in oxides usually puts it 0.2 to 0.7 eV under the highest, and with nitrogen can put it further. Its conduction edge passes over up to as many empty levels that are spread over fewer than ten atoms.", "run_times": ["r²SCAN and HSE06 on the channel's crystal in our DFT code (8 atoms): 118 s on 16 vCPUs (AMD EPYC).", "melt, quench and vibrations of the glass with PET-MAD, 6 runs (98 atoms): 749 to 2,158 s each on 4 vCPUs (AMD EPYC, Intel Xeon).", "r²SCAN relaxation of the glass in our DFT code, 6 runs (98 atoms): 384 to 1,051 s each on 16 vCPUs (AMD EPYC, Intel Xeon).", "levels of the glass in our DFT code, once with HSE06 and twice with dielectric-dependent PBE0, 6 runs (98 atoms): 467 to 2,624 s each on 16 vCPUs (AMD EPYC, Intel Xeon).", "melt and quench of the insulator on the channel with PET-MAD, 10 runs (239 atoms): 798 to 1,563 s each on 16 vCPUs (AMD EPYC, Intel Xeon).", "r²SCAN relaxation of the stack in our DFT code, 10 runs (239 atoms): 393 to 799 s each on 16 vCPUs (AMD EPYC, Intel Xeon)."]}